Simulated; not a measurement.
{"formula": "LiGdF4", "space_group": "I4_1/a", "property": "the thermal expansion, the Grüneisen parameter, and the volume and bulk modulus when warm", "method": {"name": "quasi-harmonic phonons, starting from the crystal as relaxed in r²SCAN", "program": "The DFT code; the learned potential PET-OMat", "settings": {"functional": "PBEsol", "axes": false}, "run_in": "PBEsol", "by_quantity": ["bulk modulus: PBEsol, Reuss's bound at 300 K, on the crystal relaxed again in that", "Grüneisen parameter: PBEsol, quasi-harmonic to first order, at 300 K, on the crystal relaxed again in that", "heat capacity: PBEsol, quasi-harmonic to first order, at constant pressure, with the electrons' part, if any, at 300 K, on the crystal relaxed again in that", "linear thermal expansion: PBEsol, quasi-harmonic to first order, at 300 K, on the crystal relaxed again in that; a mean over directions", "mean linear thermal expansion: PBEsol, quasi-harmonic to first order, on the crystal relaxed again in that; a mean over directions"], "in_general": "Phonons at a few wavevectors are calculated with the crystal pulled and pushed, after relaxing it in the chosen functional. Grüneisen's relation gives the expansion, at the volume of 0 K. Further anharmonicity and magnetic disorder are left out. For 50 simple crystals at 300 K, PBEsol and r²SCAN were typically 5–10% off measurement, and one time in ten a quarter off (Adachi, 2009; Corruccini and Gniewek, 1961; others). The DFT code gives the forces and stresses. Our own scripts take the compliance and the phonons by finite differences, and sum over the modes. Learned potentials, on structures that they relaxed, usually guide the choice of wavevectors and swelling.", "caveats": ["Learned potentials only chose its wavevectors and screened its stability.", "Here the full approximation takes each frequency as a straight line in the strain. In our test on seven cubic crystals, a fifth to a third of its rise over the first-order value came from that simplification.", "This first-order formula was chosen here over the full quasi-harmonic one because it matched measured expansions better, and this crystal may have been among those compared."]}, "values": {"mean_linear_thermal_expansion_at_300_K_by_PBEsol_in_10⁻⁶/K": 13.5, "mean_linear_thermal_expansion_from_300_to_1000_K_by_PBEsol_in_10⁻⁶/K": 15.8, "mean_Grüneisen_parameter_at_300_K_by_PBEsol": 1.07, "thermal_pressure_coefficient_at_300_K_by_PBEsol_in_MPa/K": 3.07, "Reuss_bulk_modulus_at_300_K_by_PBEsol_in_GPa": "73.9 (and 79.5 at 0 K without vibrations)", "heat_capacity_at_constant_pressure_at_300_K_by_PBEsol_in_J/(K·mol_of_atoms)": 21.8, "volume_at_300_K_with_vibrations_by_PBEsol_in_Å³_per_atom": "12.54 (and 12.32 without them)", "mean_linear_thermal_expansion_at_300_K_in_the_full_quasi-harmonic_approximation_by_PBEsol_in_10⁻⁶/K": 14.4, "share_of_the_positive_part_of_the_expansion_at_300_K_that_modes_with_a_negative_Grüneisen_parameter_cancel_by_PBEsol_in_%": 4}, "structure": {"origin_choice": 2, "cell": {"a": 5.208, "c": 10.959}, "sites": [["Li", "4a", 0, 0.25, 0.125], ["Gd", "4b", 0, 0.25, 0.625], ["F", "16f", 0.1603, 0.0284, 0.7946]], "relaxed_in": "r²SCAN", "starting_structure": "a calculated one, made by putting other elements into a structure from the Materials Project or the Crystallography Open Database and relaxing it with the learned potential PET-OMat"}, "notes_on_the_results": {"notes": ["Thermal expansion, quasi-harmonic to first order, in the DFT code with PBEsol, after relaxing the crystal again in that method, to 12.32 Å³ per atom. Its largest moment there is 6.81 μB, where r²SCAN gave 6.87. The phonons are frozen waves at one special wavevector, in a supercell of 24 atoms, with the crystal pulled and pushed by up to 0.8%. The wavevectors were chosen by the learned potential PET-OMat, which gives 15.7 × 10⁻⁶/K for the mean coefficient, on a structure that the potential relaxed and DFT didn't. In our tests such a set typically missed a denser one's mean coefficient by 1%, and one time in ten by 4%.", "At 300 K the mean linear coefficient is 13.5 × 10⁻⁶/K. The mean coefficient is 3.4 at 100 K, 10.4 at 200 K, 14.9 at 400 K, 15.6 at 500 K, 16.2 at 700 K and 16.5 at 1000 K, and averages 15.8 from 300 to 1000 K. By 1300 K its mean length has changed by over 1.7%, beyond which this first-order theory isn't trusted. At face value, and if the crystal stays solid, it gives 16.7 at 1300 K. The modes and the stiffness are kept as at 0 K, so a real crystal's coefficient usually rises further when hot.", "At 300 K the coefficient is the mean Grüneisen parameter, 1.07, times the heat capacity, 2.86 J/(K cm³), over three times the bulk modulus, 75.8 GPa by Reuss's bound, all at the volume that zero-point motion gives at 0 K. The first two multiply to the thermal pressure coefficient, by which the pressure rises at fixed volume: 3.07 MPa/K. The full quasi-harmonic approximation, which lets the crystal soften as it swells, gives 14.4 × 10⁻⁶/K, and in insulators tends to overshoot. Here the full approximation takes each frequency as a straight line in the strain. In our test on seven cubic crystals, a fifth to a third of its rise over the first-order value came from that simplification.", "The lowest third of the modes, at 127 cm⁻¹ on average and with 56% of their kinetic energy on F, have a Grüneisen parameter of 0.14, and add 0.7 × 10⁻⁶/K to the mean coefficient. For the middle third (272 cm⁻¹, 83% on F) those are 1.43 and 6.0, and for the highest (393 cm⁻¹, 60% on F) 1.86 and 6.8. In our test, a finer set of wavevectors typically moved such a parameter by under 0.1, but by up to 0.4, and a frequency by up to 6%. Modes with a negative Grüneisen parameter cancel 4% of what the rest adds.", "Zero-point motion changes the static crystal's volume by +1.24%, and warming to 300 K by a further +0.61%, which makes 12.54 Å³ per atom. That takes the bulk modulus from the static crystal's 79.5 GPa to 73.9. The heat capacity at 300 K is 21.5 J/(K·mol of atoms) at constant volume, and 21.8 at constant pressure.", "The calculated modes' frequencies follow, in cm⁻¹ at the volume of 0 K, with each one's Grüneisen parameter under an even pressure in brackets. At q = (1/2, 1/2, 0): 2 × 68 (−0.75), 2 × 92 (0.02), 2 × 118 (0.08), 2 × 146 (0.19), 2 × 149 (0.49), 2 × 191 (0.86), 2 × 200 (0.56), 2 × 253 (1.12), 2 × 277 (1.77), 2 × 282 (1.91), 2 × 295 (1.51), 2 × 324 (1.79), 2 × 337 (1.16), 2 × 356 (2.35), 2 × 371 (1.59), 2 × 394 (1.70), 2 × 433 (2.55), 2 × 466 (1.91). Here q is in the reciprocal axes of the conventional cell.", "In DFT the crystal is stable at the wavevectors that were calculated, near the volume that zero-point motion gives it, and hasn't been tested elsewhere. It is stable throughout the zone in the learned potential PET-OMat, on a structure that the potential relaxed and DFT didn't. Left out are defects, melting and other changes of phase, and any anharmonicity beyond the modes' shift with strain. The spins keep their order at 0 K, so what its loss does to the volume, which makes Invar and other magnets shrink, is left out too."], "on_the_method": {"caveats": ["The wavevectors were chosen by the learned potential PET-OMat, which gives 15.7 × 10⁻⁶/K for the mean coefficient, on a structure that the potential relaxed and DFT didn't. In our tests such a set typically missed a denser one's mean coefficient by 1%, and one time in ten by 4%.", "For the middle third (272 cm⁻¹, 83% on F) those are 1.43 and 6.0, and for the highest (393 cm⁻¹, 60% on F) 1.86 and 6.8. In our test, a finer set of wavevectors typically moved such a parameter by under 0.1, but by up to 0.4, and a frequency by up to 6%."]}}, "run_times": {"this_calculation": ["PBEsol single point, 25 runs (spin-polarised): from 6 s (12 atoms, 75 k-points) to 20 s (24 atoms, 36 k-points) on 4 vCPUs (AMD EPYC), summing to 5.0 min.", "PBEsol single point, 9 runs (24 atoms, 36 k-points, spin-polarised): 9 to 13 s each on 16 vCPUs (AMD EPYC), summing to 94 s.", "PBEsol relaxation (12 atoms, 75 k-points, spin-polarised, 5 steps): 9 s on 4 vCPUs (AMD EPYC).", "The learned potential PET-OMat, relaxation, and quasi-harmonic phonons in supercells (12-atom unit cell): 36 s on 4 vCPUs (AMD EPYC).", "Together these used 48 vCPU-minutes."]}}